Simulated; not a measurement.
{"formula": "La3BiO4Se3", "space_group": "Amm2", "property": "refractive index and optical absorption", "method": {"name": "r²SCAN with spin–orbit coupling, by independent particles, with the shift that would give HSE06's gap without the coupling, and without excitons, local fields or phonons", "program": "dft", "known_error": "In our tests it missed 15 measured gaps of compounds of Tl, Pb or Bi by 0.4 eV on average, mostly too low, and eight refractive indices were 4% too high."}, "notes": ["Each transition is smeared by 0.1 eV, which limits how well an onset is placed.", "Local fields, which are strong in a molecule or a molecular ion, would lower the index most along its bonds, and can halve the birefringence. r²SCAN misplaces the f levels of La, so the transitions from or to them are unreliable.", "The remaining notes are on the crystal's structure and ground state.", "Without spin–orbit coupling, the gap in r²SCAN of a compound of Pb, Bi or Po can be far wider than the real one, as it is in PbTe and Bi₂Te₃.", "With spin–orbit coupling a gap in r²SCAN is usually too narrow, so it needn't be nearer the real one than the gap without."], "values": {"refractive_index_at_long_wavelengths": 2.74, "electronic_permittivity": 7.52, "refractive_index_at_589_nm": 3.28, "refractive_index_at_589_nm_by_polarisation": {"along a": 4.31, "along b": 2.68, "along c": 2.56}, "birefringence_at_long_wavelengths": 0.857, "birefringence_at_589_nm": 1.752, "abbe_number": null, "onset_of_direct_absorption_at_1_per_μm_eV": 2.27, "onset_above_band_gap_eV": 0.19, "onset_of_direct_absorption_at_10_per_μm_eV": 2.44, "direct_absorption_at_589_nm_per_μm": 0, "efficiency_of_an_ideal_solar_cell_0.5_μm_thick_by_direct_absorption_percent": 16.0}, "structure": {"cell": {"a": 8.495, "b": 4.069, "c": 13.265}, "sites": [["La", "2a", 0, 0, 0], ["La", "4c", 0.2378, 0, 0.3121], ["Bi", "2b", 0.5, 0, 0.9776], ["O", "2a", 0, 0, 0.4127], ["O", "2b", 0.5, 0, 0.3862], ["O", "4c", 0.2494, 0, 0.9084], ["Se", "2a", 0, 0, 0.6892], ["Se", "4c", 0.3534, 0, 0.6407]], "relaxed_in": "r²SCAN", "starting_structure": "a calculated one, made by putting other elements into a structure from the Materials Project or the Crystallography Open Database and relaxing it with the learned potential PET-OMat"}, "ground_state": {"method": "r²SCAN", "program": "dft", "energy_above_hull_meV_per_atom": 25, "magnetic_order": "none"}, "notes_on_the_results": {"notes": ["Every transition is moved up by 0.54 eV, which without the coupling would make the least direct gap 2.27 eV, as in HSE06. The coupling narrows r²SCAN's least direct gap by 0.09 eV, to 1.65 eV, which the shift makes 2.18 eV. It narrows r²SCAN's band gap by 0.19 eV, and the same change turns the 2.27 eV in HSE06 into 2.08 eV.", "Some polarisation reaches 1 per μm at 2.24 eV, and at 2.42 eV all of them do, a spread of 0.17 eV. By axis, it is first reached at 2.24 eV along a, 2.27 eV along b and 2.42 eV along c.", "Up to 9 eV, the mean ε₂, smoothed, has peaks of 12 at 2.8 eV and 7.2 at 5.5 eV.", "The mean index rises by 0.9324 from 656 to 486 nm, for an Abbe number of 2.5, which doesn't count, since the crystal absorbs at or near those wavelengths.", "Sunlight (AM1.5G) offers 12.9 mA/cm² above the band gap of 2.08 eV, of which a film 500 nm thick on a mirror, with no reflection at its front, absorbs 9.8 by direct transitions. With only the radiative loss of a perfect absorber with that gap, a film's efficiency would be 16.0%.", "Without the coupling, by the same functional and shift, absorption would reach 1 per μm at 2.32 eV, which is 0.05 eV above its band gap of 2.27 eV; the spread between polarisations would be 0.88 eV; the index at 589 nm would be 3.21; a film's efficiency would be 15.9%.", "HSE06's own gap with the coupling is 1.95 eV, where this spectrum takes 2.08."]}, "run_times": {"this_property": ["r²SCAN single point (11 atoms, 48 k-points): 15 s on 4 vCPUs (AMD EPYC).", "HSE06 single point with band energies (11 atoms, 48 k-points, bands at 1 k-point): 25 s on 16 vCPUs (AMD EPYC).", "r²SCAN+SOC single point with band energies (11 atoms, 48 k-points, with a search for the band edges over many further k-points): 23 s on 16 vCPUs (AMD EPYC).", "r²SCAN+SOC single point with independent-particle optics (11 atoms, 108 k-points, 2,916-point k-mesh for the optics, 162 empty bands): 48 min on 32 vCPUs (AMD EPYC).", "r²SCAN single point with independent-particle optics (11 atoms, 108 k-points, 2,916-point k-mesh for the optics, 81 empty bands): 4.0 min on 16 vCPUs (AMD EPYC).", "r²SCAN single point with independent-particle optics (11 atoms, 96 k-points, 81 empty bands): 6.7 min on 4 vCPUs (AMD EPYC).", "Together these used 27 vCPU-hours."]}}